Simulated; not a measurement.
{"formula": "C12H15O2S4Sb", "space_group": "P-1", "property": "orbital make-up of the electronic states", "method": {"name": "r²SCAN+rVV10, with Löwdin's projections of the states", "program": "our DFT code", "known_error": "In our tests on 61 crystals, our DFT code and VASP agreed within 0.05 eV on a centre and 1 point on a share nine times in ten, but another choice of orbitals often changes a share by 10 to 60% of itself, and typically moves a centre by 0.1 eV, or by 0.3 for an early metal's d and 0.7 for a metal's p."}, "notes": ["Our DFT code projects the states on free atoms' orbitals, made orthogonal by Löwdin's method, and our own script averages over energy, so counts and shares are approximate.", "A shell's centre is the mean energy of the middle 80% of its filled states, over all its element's atoms, and its marks are the means around their 10% and 90% points. Its count includes its share of the bonds, so a formally empty shell has one too.", "Energies are from the valence-band top, and states are counted down to −12 eV, or −17 for Sb 5s. A shell may have gaps between its marks, so its centre is a mean and needn't be a level. Weight in a distant band can pull a mark far out, and the centre too.", "The shares of the highest filled and the lowest empty state are means over any states that are degenerate with them. Those within 0.3 eV can differ, since a flatter band nearby can outweigh that state.", "The rest of the states lies in shells that aren't named, such as most elements' outer s, or in no orbital, as between the atoms.", "These states are calculated without spin–orbit coupling, which would split Sb 5p.", "The remaining notes are on the crystal's structure and ground state.", "In a crystal of molecules, the gap in r²SCAN+rVV10 was typically 35 to 45% narrower than by G₀W₀ in our tests."], "caution": "Some of these results are doubtful; see the notes after them.", "values": {"filled_shells": {"Sb 5s": {"electrons_per_atom": 1.8, "centre_eV": -7.27, "lower_mark_eV": -11.5, "upper_mark_eV": -0.7}, "Sb 5p": {"electrons_per_atom": 2.3, "centre_eV": -2.44, "lower_mark_eV": -5.8, "upper_mark_eV": -0.5}, "H 1s": {"electrons_per_atom": 0.7, "centre_eV": -5.38, "lower_mark_eV": -10.1, "upper_mark_eV": -2.8}, "C 2p": {"electrons_per_atom": 2.8, "centre_eV": -4.74, "lower_mark_eV": -8.9, "upper_mark_eV": -1.4}, "O 2p": {"electrons_per_atom": 4.2, "centre_eV": -5.3, "lower_mark_eV": -9.9, "upper_mark_eV": -1.7}, "S 3p": {"electrons_per_atom": 4.2, "centre_eV": -2.01, "lower_mark_eV": -6.2, "upper_mark_eV": -0.2}}, "shares_within_0.3_eV_of_the_valence_band_top_percent": {"S 3p": 79, "C 2p": 6, "Sb 5p": 5, "Sb 5s": 5, "O 2p": 2, "H 1s": 1, "the rest": 2}, "shares_within_0.3_eV_of_the_conduction_band_bottom_percent": {"C 2p": 45, "S 3p": 27, "O 2p": 10, "Sb 5p": 5, "H 1s": 2, "the rest": 9}, "shares_of_the_highest_filled_state_percent": {"S 3p": 66, "Sb 5s": 11, "Sb 5p": 10, "C 2p": 7, "O 2p": 3, "H 1s": 1, "the rest": 2}, "shares_of_the_lowest_empty_state_percent": {"C 2p": 46, "S 3p": 25, "O 2p": 10, "Sb 5p": 6, "H 1s": 2, "the rest": 10}}, "structure": {"cell": {"a": 5.759, "b": 8.936, "c": 15.88, "alpha": 84.1, "beta": 84.25, "gamma": 77.75}, "sites": [["Sb", "2i", 0.1305, 0.0579, 0.3186], ["H", "2i", 0.1152, 0.3154, 0.8722], ["H", "2i", 0.1005, 0.4293, 0.5692], ["H", "2i", 0.1894, 0.2634, 0.6399], ["H", "2i", 0.2302, 0.6256, 0.2154], ["H", "2i", 0.2517, 0.7664, 0.801], ["H", "2i", 0.2563, 0.2091, 0.0577], ["H", "2i", 0.269, 0.7308, 0.0323], ["H", "2i", 0.3119, 0.3897, 0.014], ["H", "2i", 0.3044, 0.9094, 0.9784], ["H", "2i", 0.3386, 0.3713, 0.2934], ["H", "2i", 0.3578, 0.5116, 0.8789], ["H", "2i", 0.3376, 0.4866, 0.6823], ["H", "2i", 0.4186, 0.6579, 0.3515], ["H", "2i", 0.4509, 0.2961, 0.1051], ["H", "2i", 0.485, 0.5093, 0.5799], ["C", "2i", 0.0534, 0.2837, 0.2508], ["C", "2i", 0.0678, 0.4276, 0.8383], ["C", "2i", 0.1259, 0.5392, 0.2111], ["C", "2i", 0.1435, 0.6817, 0.7977], ["C", "2i", 0.1863, 0.3956, 0.2555], ["C", "2i", 0.2029, 0.5381, 0.8422], ["C", "2i", 0.2533, 0.3478, 0.5935], ["C", "2i", 0.2711, 0.2083, 0.4704], ["C", "2i", 0.3525, 0.9108, 0.1448], ["C", "2i", 0.3929, 0.2782, 0.0443], ["C", "2i", 0.3985, 0.8026, 0.0101], ["C", "2i", 0.426, 0.4259, 0.628], ["O", "2i", 0.3846, 0.2651, 0.5232], ["O", "2i", 0.4971, 0.8413, 0.0841], ["S", "2i", 0.0234, 0.7754, 0.5269], ["S", "2i", 0.0566, 0.9536, 0.1471], ["S", "2i", 0.4666, 0.1133, 0.3938], ["S", "2i", 0.4924, 0.0469, 0.7763]], "relaxed_in": "r²SCAN+rVV10", "starting_structure": "a measured one from the Crystallography Open Database"}, "ground_state": {"method": "r²SCAN+rVV10", "program": "our DFT code", "energy_above_hull_meV_per_atom": 185, "magnetic_order": "none"}, "notes_on_the_results": {"notes": ["What a shell has below the lowest energy that is counted, as in the 2s bands of N, O and F, is left out, so its count can be short. That limit may run through a band here, so the marks and centres of H 1s may depend on it."]}, "run_times": {"this_property": ["Our DFT code, r²SCAN+rVV10 single point with density of states (68 atoms, 45 k-points, 280-point k-mesh for the density of states): 3.6 min on 16 vCPUs (AMD EPYC)."]}}